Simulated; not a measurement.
{"series": "O between two crystals of C54 TiSi2(001)", "what_changes": "its amount", "about": "These values are gathered from the members' own records, and the series may have further members that aren't given here. A pair of members is compared in the methods that have both. The methods disagree on it if two put it in opposite orders, each by more than any stated margin, and it's otherwise too close to tell if one is within that margin. Signs are counted likewise. A percentage is null where the mean size is within the margin. Agreement between methods doesn't show that they're right.", "quantities": [{"quantity": "the specific resistance at 300 K, in fΩ m²", "methods_and_checks": ["Landauer transmission at zero bias between perfect leads, by plane-wave DFT, with every method on one structure. The value is 1/G − (1/G₁ + 1/G₂)/2, where G₁ and G₂ are the ballistic conductances of the two leads alone. A join with foreign atoms is in the lowest form that was found with the conductors' faces free to rearrange, and not as a process would leave it. Leads of one conductor are aligned or twinned, so their clean join has no ordinary grain boundary and little or no resistance, whereas two conductors' has its own. Its values can differ twofold between nearly tied forms, or between repeats. This method missed its lab check. On sharp joins of 27 pairs of elemental metals, the main method differed from the resistances measured in cold, mostly sputtered multilayers by a factor of 1.8 on average, with 16 too high, and several off by over threefold. A magnet counted by a quarter of the sum of its two spins' resistances. Without the 4 pairs that mix most in those samples the mean factor was 1.6. Where two pairs' measurements differ by over 75%, it ordered them rightly 83% of the time. Through a layer of h-BN it was many orders of magnitude under the one measurement, whose transferred sheet may not have been in clean contact. We found no usable measurement for a conducting liner, a residue or a compound's join."], "members": [{"member": "about 3 O atoms per nm²", "note": "It has 3.4 per nm². From the bottom up, the repeat's layers of atoms around the O are 6 Si + 3 Ti / 6 Si + 3 Ti + 1 O (over 0.8 Å) / 6 Si + 3 Ti + 1 O / 6 Si + 3 Ti / 6 Si + 3 Ti, with 2.2, 2.2, 2.1 and 2.1 Å between their mean heights. The plane there that the fewest bonds between the leads' atoms cross has 84% as many as in the lower crystal, counting a bond as fading from 2.62 to 2.93 Å. Other forms, in r²SCAN: 1.33 (0.01 J/m² higher) and 1.14 (0.04 J/m² higher).", "r²SCAN": 1.21, "PBEsol": 1.23, "LAK": 1.19}, {"member": "about 7.5 O atoms per nm²", "note": "It has 6.8 per nm². From the bottom up, the repeat's layers of atoms around the O are 6 Si + 3 Ti / 6 Si + 3 Ti / 4 O + 4 Si + 2 Ti (over 1.2 Å) / 6 Si + 3 Ti, with 2.2, 2.1 and 2.2 Å between their mean heights. The plane there that the fewest bonds between the leads' atoms cross has 52% as many as in the lower crystal, counting a bond as fading from 2.62 to 2.93 Å. Other forms, in r²SCAN: 3.62 (0.07 J/m² higher) and 2.62 (0.07 J/m² higher).", "r²SCAN": 3.69, "PBEsol": 3.61, "LAK": 3.69}, {"member": "about 15 O atoms per nm²", "note": "It has 15.3 per nm². From the bottom up, the repeat's layers of atoms around the O are 6 Si + 3 Ti / 6 Si + 3 Ti / 2 O + 2 Si + 2 Ti / 5 O + 2 Si / 2 O + 2 Si + 1 Ti / 6 Si + 3 Ti / 6 Si + 3 Ti, with 2.1, 2.1, 1.0, 1.4, 2.0 and 2.2 Å between their mean heights. The plane there that the fewest bonds between the leads' atoms cross has 7% as many as in the lower crystal, counting a bond as fading from 2.62 to 2.93 Å. Other forms, in r²SCAN: 14.1 (0.04 J/m² higher, and with moments of up to 0.3 μB) and 15 (0.06 J/m² higher, and with moments of up to 0.4 μB).", "r²SCAN": 9.63, "PBEsol": 8.76, "LAK": 10.3}, {"member": "about 28 O atoms per nm²", "note": "It has 28.8 per nm². From the bottom up, the repeat's layers of atoms around the O are 6 Si + 3 Ti / 6 Si + 3 Ti / 3 Ti + 2 O + 2 Si / 11 O + 5 Si + 1 Ti (over 2.9 Å) / 3 O + 1 Si / 2 Si + 1 O + 1 Ti / 6 Si + 3 Ti, with 2.1, 2.0, 2.8, 2.1, 1.8 and 1.9 Å between their mean heights. One plane there is crossed by no bond of under 2.93 Å between the leads' atoms. r²SCAN's resistance is with spin, and with moments of up to 0.2 μB at or near the join. Without spin the same structure has 1010 fΩ m² (19% less). PBEsol and LDA lost those moments, which may be an artefact of r²SCAN, so the value without spin is the one to compare across methods. In r²SCAN, PBEsol and LDA: under 1% of the channels pass, so this is tunnelling, for which the method gives only trends and orders of magnitude. In PBEsol and LDA: some or all of the moments that the run started with faded. The largest moment between the leads is 0.2 μB in r²SCAN, 0.0 μB in PBEsol and 0.0 μB in LDA. Other forms, in r²SCAN: 1.15e+03 (0.03 J/m² higher) and 1.84e+03 (0.05 J/m² higher, and with no moments).", "r²SCAN": 1260.0, "PBEsol": 723.0, "LDA": 690.0}], "agreement": {"margin": 0.02, "all methods": {"on_each_member's_sign": {"agree": 4, "disagree": 0}, "on_each_pair's_order": {"agree": 6, "disagree": 0}}, "PBEsol against r²SCAN": {"on_each_member's_sign": {"agree": 4, "disagree": 0}, "on_each_pair's_order": {"agree": 6, "disagree": 0}, "mean_difference": -134.0, "mean_absolute_difference_as_percent_of_the_mean_size": 42.2, "mean_absolute_difference_in_changes_between_members_as_percent_of_their_mean_size": 42.6}, "LAK against r²SCAN": {"on_each_member's_sign": {"agree": 3, "disagree": 0}, "on_each_pair's_order": {"agree": 3, "disagree": 0}, "mean_difference": 0.217, "mean_absolute_difference_as_percent_of_the_mean_size": 4.7, "mean_absolute_difference_in_changes_between_members_as_percent_of_their_mean_size": 8.2}}}, {"quantity": "the least work of separation that was found, with the foreign atoms free to take either face, in J/m²", "methods_and_checks": ["Plane-wave DFT, at 0 K, with the other methods as single points. A join with foreign atoms is in the lowest form that was found with the conductors' faces free to rearrange, and not as a process would leave it. Leads of one conductor are aligned or twinned, so their clean join has no ordinary grain boundary and little or no resistance, whereas two conductors' has its own. Its values can differ twofold between nearly tied forms, or between repeats. The work of separation is the least that was found for a cut at the join, with the foreign atoms free to take any place on either face, so a fast crack may need more. The leads' atoms only relax after each such move, though that can rebuild a face. None comes from or goes to the bulk on parting, so the faces keep any vacancies of the join. Works of adhesion missed our lab check, on 12 similar pairs, nearly all with Cu. Clean cells at 0 K differed from the measurements, most of which were made hot, by 99% of their size on average (10 too high)."], "members": [{"member": "about 3 O atoms per nm²", "note": "It has 3.4 per nm². From the bottom up, the repeat's layers of atoms around the O are 6 Si + 3 Ti / 6 Si + 3 Ti + 1 O (over 0.8 Å) / 6 Si + 3 Ti + 1 O / 6 Si + 3 Ti / 6 Si + 3 Ti, with 2.2, 2.2, 2.1 and 2.1 Å between their mean heights. The plane there that the fewest bonds between the leads' atoms cross has 84% as many as in the lower crystal, counting a bond as fading from 2.62 to 2.93 Å. On parting, 3 Si + 1 Ti of the leads moved by over 1 Å (up to 2.5), and the work includes whatever that rebuilding gains.", "r²SCAN": 2.51, "PBEsol": 2.99, "RPBE": 1.98}, {"member": "about 7.5 O atoms per nm²", "note": "It has 6.8 per nm². From the bottom up, the repeat's layers of atoms around the O are 6 Si + 3 Ti / 6 Si + 3 Ti / 4 O + 4 Si + 2 Ti (over 1.2 Å) / 6 Si + 3 Ti, with 2.2, 2.1 and 2.2 Å between their mean heights. The plane there that the fewest bonds between the leads' atoms cross has 52% as many as in the lower crystal, counting a bond as fading from 2.62 to 2.93 Å. On parting, 3 Si + 1 Ti of the leads moved by over 1 Å (up to 2.0), and the work includes whatever that rebuilding gains.", "r²SCAN": 1.53, "PBEsol": 1.86, "RPBE": 0.95}, {"member": "about 15 O atoms per nm²", "note": "It has 15.3 per nm². From the bottom up, the repeat's layers of atoms around the O are 6 Si + 3 Ti / 6 Si + 3 Ti / 2 O + 2 Si + 2 Ti / 5 O + 2 Si / 2 O + 2 Si + 1 Ti / 6 Si + 3 Ti / 6 Si + 3 Ti, with 2.1, 2.1, 1.0, 1.4, 2.0 and 2.2 Å between their mean heights. The plane there that the fewest bonds between the leads' atoms cross has 7% as many as in the lower crystal, counting a bond as fading from 2.62 to 2.93 Å. On parting, 5 Si of the leads moved by over 1 Å (up to 1.5), and the work includes whatever that rebuilding gains.", "r²SCAN": 1.03, "PBEsol": 1.19, "RPBE": 0.5}, {"member": "about 28 O atoms per nm²", "note": "It has 28.8 per nm². From the bottom up, the repeat's layers of atoms around the O are 6 Si + 3 Ti / 6 Si + 3 Ti / 3 Ti + 2 O + 2 Si / 11 O + 5 Si + 1 Ti (over 2.9 Å) / 3 O + 1 Si / 2 Si + 1 O + 1 Ti / 6 Si + 3 Ti, with 2.1, 2.0, 2.8, 2.1, 1.8 and 1.9 Å between their mean heights. One plane there is crossed by no bond of under 2.93 Å between the leads' atoms.", "r²SCAN": 1.02, "PBEsol": 0.92, "RPBE": 0.65}], "agreement": {"margin": 0.05, "all methods": {"on_each_member's_sign": {"agree": 4, "disagree": 0}, "on_each_pair's_order": {"agree": 5, "disagree": 1}}, "PBEsol against r²SCAN": {"on_each_member's_sign": {"agree": 4, "disagree": 0}, "on_each_pair's_order": {"agree": 5, "disagree": 0, "too_close_to_tell": 1}, "mean_difference": 0.218, "mean_absolute_difference_as_percent_of_the_mean_size": 17.6, "mean_absolute_difference_in_changes_between_members_as_percent_of_their_mean_size": 38.4}, "RPBE against r²SCAN": {"on_each_member's_sign": {"agree": 4, "disagree": 0}, "on_each_pair's_order": {"agree": 5, "disagree": 0, "too_close_to_tell": 1}, "mean_difference": -0.502, "mean_absolute_difference_as_percent_of_the_mean_size": 33.0, "mean_absolute_difference_in_changes_between_members_as_percent_of_their_mean_size": 12.7}}}]}